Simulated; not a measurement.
{"material": "amorphous Al₄₇Mg₂₁Ca₂₀Si₁₂ oxynitride with 15% N", "family": "silicate glasses and oxynitrides", "design": {"base": "Al", "second": "Ca", "second_percent": 20, "third": "Si", "third_percent": 12, "fourth": "Mg", "fourth_percent": 21, "nitrogen": 15}, "nominal_atomic_percent": {"Al": 20.79, "Ca": 8.85, "Mg": 9.29, "N": 8.36, "O": 47.4, "Si": 5.31}, "method": "One cell of this glass, which learned potentials quenched from the melt and DFT then relaxed. One cell's values scatter about the glass's. Springs kept the hot anions from pairing. So fast a quench leaves more disorder than a real glass has, and the composition may really crystallise or unmix. VASP then calculated the cells in r²SCAN+rVV10 at one k-point, without spin. A cell counts as relaxed if no force is over 0.15 eV/Å. A learned potential proposes how the ions follow a strain or a field, and directions in which it slides are pinned. That can leave one cell's modulus a fifth too high. The moduli are Voigt's averages, an upper bound. Neighbours are counted within 1.32 times the cation's usual distance to its three nearest anions, and their means are over the cations. The mean bond length averages each kind of bond's median. The formation energy is from the elements' crystals and molecules, whose runs had their own cutoff and k-meshes, with no correction. The electrons' responses are plain r²SCAN's. The spectrum is of independent electrons on a finer mesh, with the empty bands raised by HSE06's shift. Tauc's line is fitted where α is 30,000 to 200,000 per cm, and no gap is given where it ends well below the cells' lowest transitions. The index is at 633 nm, from ε∞ in a finite field, with that spectrum's dispersion.", "check_against_measurements": {"summary": "Against measurements on dense films and bulk glasses of oxides and oxynitrides, this method's mean error, and its root-mean-square error in a change, were: density 1% low and 5% (45 cases); Young's modulus 18% low and 21% (29 cases); index 1% high and 3% (34 cases); dielectric constant κ 3% low and 37% (76 cases); Tauc gap 13% low and 23% (31 cases, and 1 with no value). Over amorphous materials of all sorts, they were 1% high and 2% for 50 bond lengths, and 1% high and 13% for 53 coordination numbers. No formation energy or thermal conductivity was compared.", "properties": {"density": {"bar": "met", "least_change_taken_as_resolved": "12%"}, "Young's modulus": {"bar": "missed, with an error in a change of 21% (23% among films), against a bar of 11% and 64% for predicting no change", "least_change_taken_as_resolved": "26%"}, "refractive index": {"bar": "missed, with an error in a change of 4.1% among films, against a bar of 3.5% and 19% for predicting no change", "least_change_taken_as_resolved": "7%"}, "dielectric constant κ": {"bar": "missed, with an error in a change of 37% (45% among films), against a bar of 15% and 90% for predicting no change", "least_change_taken_as_resolved": "57%"}, "Tauc gap": {"bar": "missed, with an error in a change of 23%, against a bar of 9% and 39% for predicting no change", "least_change_taken_as_resolved": "26%"}, "mean bond length": {"bar": "missed, with an error in a change of 2.7% among films, against a bar of 2% and 22% for predicting no change", "least_change_taken_as_resolved": "4%"}, "mean coordination number": {"bar": "missed, with an error in a change of 13% (15% among films), against a bar of 10% and 69% for predicting no change", "least_change_taken_as_resolved": "17%"}}}, "atoms_in_the_cell": {"Al": 21, "Ca": 9, "Mg": 9, "N": 9, "O": 48, "Si": 6}, "density_g_per_cm3": 2.9, "youngs_modulus_gpa": 123.455, "mean_coordination": 4.6, "mean_bond_length_angstrom": 2.003, "formation_energy_ev_per_atom": -2.821, "static_dielectric_constant": 8.925, "refractive_index": 1.732, "tauc_gap_ev": 4.471, "bulk_modulus_gpa": 102.653, "shear_modulus_gpa": 47.499, "electronic_dielectric_constant": 2.933, "hse06_gap_between_levels_at_gamma_ev": 3.55, "failures": [], "structure_from_the_learned_potential": {"cubic_cell_side_angstrom": 10.828, "positions_angstrom": {"Al": [[2.325, 9.53, 1.814], [4.875, 8.332, 3.149], [6.154, 7.449, 5.697], [4.354, 10.49, 5.38], [5.921, 7.352, 8.251], [0.839, 1.504, 2.562], [7.489, 1.423, 0.261], [6.946, 3.458, 4.411], [8.713, 9.227, 8.392], [1.218, 4.65, 3.693], [5.18, 2.056, 6.346], [2.924, 6.35, 1.679], [3.795, 0.854, 3.336], [1.54, 2.197, 9.995], [8.229, 0.706, 3.182], [10.142, 2.726, 0.246], [5.869, 2.681, 2.3], [8.62, 6.77, 9.696], [1.43, 10.115, 4.736], [7.367, 10.337, 5.966], [9.154, 4.893, 2.959]], "Ca": [[9.8, 2.139, 4.979], [3.205, 5.331, 9.641], [10.133, 0.826, 8.263], [4.598, 2.054, 10.272], [5.696, 10.223, 1.273], [6.63, 4.261, 8.221], [9.964, 10.498, 0.814], [0.734, 8.082, 10.121], [4.145, 4.882, 4.926]], "Mg": [[5.767, 5.833, 2.515], [3.132, 7.988, 7.01], [8.456, 5.34, 6.093], [6.0, 0.337, 8.379], [1.764, 2.24, 5.614], [0.033, 7.691, 2.773], [2.237, 10.72, 7.552], [5.424, 7.099, 0.072], [9.273, 8.705, 4.826]], "N": [[7.735, 5.669, 1.968], [3.75, 1.573, 5.213], [0.787, 1.868, 0.802], [6.957, 1.895, 3.537], [2.07, 0.127, 3.076], [6.728, 3.123, 0.671], [4.79, 10.069, 3.659], [8.605, 4.166, 4.503], [6.238, 7.951, 1.815]], "O": [[6.266, 0.528, 10.272], [4.456, 5.792, 1.055], [1.912, 6.469, 0.279], [5.59, 4.121, 3.34], [2.883, 3.229, 9.81], [2.681, 5.334, 3.092], [10.047, 6.99, 8.633], [5.039, 8.541, 9.645], [8.023, 5.16, 10.094], [3.249, 8.036, 2.375], [8.887, 8.004, 2.954], [1.155, 7.211, 6.783], [10.809, 3.255, 9.483], [5.999, 3.555, 5.907], [4.038, 10.793, 8.656], [5.23, 6.94, 4.264], [1.668, 4.724, 5.446], [0.378, 8.811, 4.332], [5.789, 0.27, 6.278], [0.998, 2.868, 3.777], [5.436, 5.99, 9.223], [0.738, 8.943, 1.37], [4.497, 1.639, 1.906], [9.304, 3.869, 1.294], [1.361, 0.875, 8.906], [5.086, 8.184, 6.913], [7.336, 8.675, 5.453], [9.844, 9.739, 9.575], [6.738, 6.188, 6.771], [2.877, 9.619, 5.895], [5.475, 2.261, 8.083], [8.576, 0.02, 4.829], [9.043, 4.349, 7.696], [7.569, 7.899, 8.775], [0.949, 4.968, 7.97], [0.899, 0.489, 5.914], [7.847, 10.591, 7.678], [3.291, 5.938, 7.061], [0.1, 2.738, 6.877], [3.338, 9.893, 0.323], [7.815, 0.173, 1.543], [2.502, 8.777, 8.751], [10.748, 5.644, 3.054], [9.869, 9.01, 7.01], [9.616, 6.79, 5.846], [9.965, 1.065, 2.9], [8.753, 7.609, 0.402], [9.019, 1.605, 10.331]], "Si": [[3.716, 9.506, 9.593], [10.549, 3.863, 7.972], [7.887, 7.43, 1.811], [10.361, 7.469, 7.065], [7.809, 4.453, 0.729], [1.746, 5.656, 6.753]]}}, "structure_relaxed_by_dft": {"cubic_cell_side_angstrom": 10.814, "positions_angstrom": {"Al": [[2.32, 9.514, 1.815], [4.861, 8.317, 3.15], [6.138, 7.445, 5.694], [4.351, 10.473, 5.375], [5.909, 7.355, 8.248], [0.839, 1.503, 2.552], [7.487, 1.412, 0.254], [6.934, 3.465, 4.416], [8.697, 9.221, 8.389], [1.217, 4.636, 3.683], [5.178, 2.052, 6.332], [2.916, 6.327, 1.675], [3.776, 0.856, 3.34], [1.545, 2.211, 9.966], [8.219, 0.694, 3.181], [10.144, 2.722, 0.254], [5.871, 2.669, 2.31], [8.612, 6.757, 9.679], [1.426, 10.103, 4.732], [7.362, 10.325, 5.955], [9.148, 4.89, 2.95]], "Ca": [[9.774, 2.136, 4.964], [3.203, 5.344, 9.631], [10.154, 0.789, 8.21], [4.589, 2.042, 10.25], [5.679, 10.208, 1.276], [6.609, 4.269, 8.211], [9.937, 10.457, 0.814], [0.736, 8.056, 10.112], [4.139, 4.88, 4.928]], "Mg": [[5.751, 5.827, 2.514], [3.124, 7.985, 7.002], [8.443, 5.344, 6.088], [5.992, 0.33, 8.362], [1.753, 2.25, 5.61], [0.03, 7.682, 2.775], [2.257, 10.732, 7.524], [5.427, 7.09, 0.076], [9.259, 8.692, 4.816]], "N": [[7.721, 5.664, 1.966], [3.741, 1.556, 5.214], [0.822, 1.883, 0.798], [6.954, 1.888, 3.565], [2.056, 0.123, 3.073], [6.723, 3.106, 0.68], [4.773, 10.059, 3.647], [8.594, 4.169, 4.496], [6.217, 7.939, 1.828]], "O": [[6.26, 0.518, 10.253], [4.451, 5.784, 1.047], [1.891, 6.438, 0.284], [5.583, 4.115, 3.335], [2.896, 3.235, 9.762], [2.69, 5.306, 3.087], [10.035, 6.981, 8.613], [5.041, 8.534, 9.636], [8.009, 5.156, 10.085], [3.238, 8.015, 2.373], [8.876, 7.997, 2.947], [1.164, 7.214, 6.766], [10.797, 3.256, 9.472], [5.974, 3.566, 5.902], [4.031, 10.778, 8.642], [5.203, 6.931, 4.27], [1.669, 4.721, 5.434], [0.378, 8.795, 4.33], [5.784, 0.265, 6.267], [0.99, 2.86, 3.772], [5.427, 5.988, 9.217], [0.733, 8.923, 1.368], [4.501, 1.629, 1.913], [9.296, 3.863, 1.299], [1.375, 0.886, 8.879], [5.076, 8.191, 6.912], [7.324, 8.663, 5.444], [9.842, 9.715, 9.565], [6.722, 6.187, 6.769], [2.873, 9.607, 5.887], [5.483, 2.252, 8.069], [8.579, 10.814, 4.815], [9.022, 4.362, 7.696], [7.564, 7.888, 8.755], [0.946, 4.97, 7.958], [0.894, 0.494, 5.91], [7.832, 10.579, 7.671], [3.298, 5.931, 7.051], [0.089, 2.747, 6.86], [3.333, 9.882, 0.33], [7.793, 0.166, 1.548], [2.5, 8.746, 8.751], [10.74, 5.643, 3.043], [9.864, 9.016, 7.005], [9.61, 6.791, 5.83], [9.952, 1.061, 2.884], [8.722, 7.606, 0.394], [9.027, 1.59, 10.332]], "Si": [[3.709, 9.493, 9.584], [10.528, 3.865, 7.966], [7.865, 7.425, 1.808], [10.355, 7.47, 7.051], [7.796, 4.442, 0.733], [1.745, 5.654, 6.744]]}}, "run_times": ["melt and quench on the learned potential PET-MAD-S 1.6 (with VASP's single points, to correct its pressure), 6 runs (95 to 102 atoms): 4,323 to 6,095 s each on 4 vCPUs (AMD EPYC, Intel Xeon).", "r²SCAN+rVV10 relaxation in VASP, 6 runs (95 to 102 atoms): 205 to 698 s each on 16 vCPUs (AMD EPYC, Intel Xeon).", "r²SCAN response to a field in VASP, 4 runs (95 to 102 atoms): 683 to 1,395 s each on 16 vCPUs (AMD EPYC, Intel Xeon).", "r²SCAN+rVV10 force constants in VASP, 4 runs (95 to 102 atoms): 555 to 884 s each on 16 vCPUs (AMD EPYC).", "r²SCAN+rVV10 elastic constants in VASP, 6 runs (95 to 102 atoms): 681 to 1,370 s each on 16 vCPUs (AMD EPYC, Intel Xeon).", "HSE06 levels in VASP, 4 runs (95 to 102 atoms): 136 to 238 s each on 16 vCPUs (AMD EPYC, Intel Xeon).", "r²SCAN optical spectrum in VASP, 4 runs (95 to 102 atoms): 376 to 696 s each on 16 vCPUs (AMD EPYC, Intel Xeon)."]}